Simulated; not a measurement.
{"formula": "Ba2Pt7Al12", "space_group": "P-6", "property": "optical response and colour of a metal", "method": {"name": "r²SCAN", "program": "dft", "known_error": "In our tests on 21 metals, its reflectance near 633 nm missed the measured one by 4 percentage points in the median, but by 19 to 28 in copper, TiN and AuAl₂, and in an earlier test by 38 in VN."}, "notes": ["The spectrum is that of independent particles, without local fields or spin–orbit coupling. The free electrons' damping isn't calculated, but taken as 0.1 eV. The transitions between bands are smeared by 0.1 eV, and their lifetimes, which would smooth peaks and dips, are left out.", "A reflectance is a flat surface's at normal incidence, and the colour is that of its mirror reflection in daylight. They and ε are means over polarisations. The film is free-standing and has that mean ε, and the sunlight is AM1.5G. The sphere is far smaller than the wavelength, and a value for a range is a mean over photon energy. The dip is the lowest clear local minimum from 390 to 750 nm, and its place is only rough.", "The lowest plasmon is taken as the first energy at which ε₁ rises through zero with an ε₂ under 2, or under 5 if that zero is sharp. The strongest peak of energy loss can lie far higher. Over 8 eV ε₁ often grazes zero, so the plasmon can be many eV wide, and another zero could have counted. Its energy hasn't been tested against measurement."], "values": {"unscreened_plasma_energy_of_free_electrons_eV": 3.42, "least_unscreened_plasma_energy_over_polarisations_eV": 1.99, "polarisation_of_plasmon_and_onset": "along c", "lowest_plasmon_eV": 16.55, "interband_onset_eV": null, "reflectance_percent": {"450 nm": 45, "550 nm": 50, "633 nm": 57, "650 nm": 57}, "permittivity_at_633_nm": {"ε1": -2.5, "ε2": 17}, "dip_in_reflectance": {"wavelength_nm": 430, "reflectance_percent": 43}, "interband_ε2": {"0.5 eV": 73, "0.75 eV": 40, "1 eV": 41, "1.25 eV": 29, "1.5 eV": 23, "2 eV": 16, "3 eV": 14, "5 eV": 7.2}, "plasmonic_quality_−ε1/ε2_at_633_nm": 0.14, "colour_CIELAB": {"L*": 77, "a*": 2, "b*": 6, "C*": 7}, "sunlight_absorbed_by_an_opaque_piece_percent": 41, "daylight_through_a_10_nm_film_percent": 29, "width_of_hyperbolic_range_eV": 0.0, "absorption_of_a_small_sphere_in_water_um2_per_um3": {"400 to 700 nm": 18, "700 to 1350 nm": 4.9}, "mean_interband_ε2_from_800_to_2500_nm": 38}, "structure": {"cell": {"a": 10.109, "c": 4.225}, "sites": [["Ba", "1a", 0, 0, 0], ["Ba", "1d", "1/3", "2/3", 0.5], ["Pt", "1e", "2/3", "1/3", 0], ["Pt", "3j", 0.0205, 0.4411, 0], ["Pt", "3k", 0.257, 0.2463, 0.5], ["Al", "3j", 0.1391, 0.7533, 0], ["Al", "3j", 0.3823, 0.2094, 0], ["Al", "3k", 0.018, 0.2808, 0.5], ["Al", "3k", 0.5442, 0.4189, 0.5]], "relaxed_in": "r²SCAN", "starting_structure": "a calculated one from the Alexandria database"}, "ground_state": {"method": "r²SCAN", "program": "dft", "energy_above_hull_meV_per_atom": 36, "magnetic_order": "none"}, "notes_on_the_results": {"notes": ["The free electrons' plasma energy is 3.42 eV (2.0 across c and 5.2 along c). The plasmon is given for light polarised along c, where the crystal conducts best. That polarisation's ε₁ first rises through zero at 2.81 eV, but with an ε₂ of 7.6 that is too damped to count as a plasmon. The lowest zero that is sharp, or has little loss, is the plasmon at 16.55 eV.", "For light polarised along c, the ε₂ of the transitions between bands is already over 1 at 0.3 eV, the lowest energy that is looked at, so no onset is given. A clear window, in which it stays under 1 just above the plasmon, is looked for only where the plasmon lies under 5 eV.", "At 633 nm, by axis, ε is 0.40 + 21i across c and −8.2 + 11i along c. Depending on the polarisation, it reflects 54% across c and 63% along c, a contrast of 9 points.", "The absorption of a small sphere of it in water has no strong, clear peak between 0.5 and 5 eV, but rises to 68 μm² per μm³ by 5 eV. The sphere's plasmon needs ε₁ near −3.5 and a small ε₂.", "From 1.62 eV to 2.80 eV, ε₁ is negative for one polarisation and positive for another, and that is the widest of several such stretches. But to count as hyperbolic it has to be larger in size than ε₂ in both, and no such range is 0.05 eV wide. Within that stretch it comes nearest at 1.76 eV, where ε is 3.3 + 21i across c and −12 + 11i along c."]}, "run_times": {"this_property": ["r²SCAN single point with independent-particle optics (21 atoms, 250 k-points, 249 bands, k·p interpolation between the k-points): 83 s on 16 vCPUs (AMD EPYC)."]}}